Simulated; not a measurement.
{"formula": "Ca4Te3Se", "space_group": "Cmmm", "property": "relaxed structure and formation energy", "method": {"name": "r²SCAN+rVV10", "program": "dft", "known_error": "On compounds with a large volume per atom in our tests, it missed measured formation enthalpies by 0.06 eV per atom and volumes by 1.7% on average. Its competing phases and elements may have used one too. Put on one zero, their energies agreed within 0.13 meV per atom in nine of ten, but about one magnetic run in fifty ended in another state."}, "notes": ["A learned potential took the relaxation's first steps, and DFT finished it. No distortion of lower symmetry was looked for, except any that an order of spins or orbitals brings, so the crystal may be unstable against one.", "The values with spin–orbit coupling rest on a further run, with no atom moved. All the others leave it out.", "The hull is built from a list of measured and predicted phases of these elements, in the same method. Most of those were relaxed by a learned potential and then loosely by DFT, which in a few left the potential's cell as it was.", "A label such as Ca1 counts that element's sites, in the structure's order.", "The formation energy is relative to fcc Ca, trigonal Te and trigonal Se.", "Our list of phases has no other structure of this formula, so none was compared.", "The gap in r²SCAN+rVV10 is typically 20 to 30% too narrow, by our tests.", "With spin–orbit coupling a gap in r²SCAN+rVV10 is usually too narrow, so it needn't be nearer the real one than the gap without."], "values": {"formation_energy_eV_per_atom": -2.008, "energy_above_hull_meV_per_atom": 21, "cohesive_energy_eV_per_atom": 4.39, "band_gap_eV": 1.86, "gap_is_direct": true, "least_direct_gap_eV": 1.86, "density_g_per_cm3": 4.25, "volume_Å3_per_atom": 30.39, "magnetic_order": "none", "formation_energy_with_spin_orbit_eV_per_atom": -2.0, "band_gap_with_spin_orbit_eV": 1.62, "least_direct_gap_with_spin_orbit_eV": 1.62, "dimensions_of_bonding": 3, "is_polar": false, "nearest_neighbours_Å": {"Ca–Se": 3.05, "Ca–Te": 3.12}, "neighbours": {"Ca1": "2 Se at 3.05 Å and 4 Te (2 at 3.12 and 2 at 3.19 Å) [CaSe₂Te₄ octahedron]", "Ca2": "1 Se at 3.05 Å and 5 Te (4 at 3.12 and 1 at 3.19 Å) [CaSeTe₅ octahedron]", "Te1": "6 Ca at 3.19 Å", "Te2": "6 Ca at 3.12 Å", "Se": "6 Ca at 3.05 Å"}, "lowest_mixture_of_other_formulas": [{"formula": "CaTe", "space_group": "Fm-3m", "share_of_atoms": 0.75, "formation_energy_eV_per_atom": -1.927, "structure_is_from": "the Materials Project"}, {"formula": "CaSe", "space_group": "Fm-3m", "share_of_atoms": 0.25, "formation_energy_eV_per_atom": -2.337, "structure_is_from": "the Materials Project"}], "energy_above_that_mixture_meV_per_atom": 21}, "structure": {"cell": {"a": 8.831, "b": 12.479, "c": 4.412}, "sites": [["Ca", "4g", 0.2392, 0, 0], ["Ca", "4j", 0, 0.2441, 0.5], ["Te", "2c", 0.5, 0, 0.5], ["Te", "4e", 0.25, 0.25, 0], ["Se", "2d", 0, 0, 0.5]], "relaxed_in": "r²SCAN+rVV10", "before_relaxation": {"source": "a calculated one from the Alexandria database", "space_group": "Cmmm", "cell": {"a": 8.903, "b": 12.581, "c": 4.445}, "sites": [["Ca", "4g", 0.2393, 0, 0], ["Ca", "4j", 0, 0.2442, 0.5], ["Te", "2c", 0.5, 0, 0.5], ["Te", "4e", 0.25, 0.25, 0], ["Se", "2d", 0, 0, 0.5]]}}, "notes_on_the_results": {"notes": ["Through its 4 Te and 2 Se, Ca1 shares edges with 12 Ca, and corners with 6 Ca (Ca–Se/Te–Ca 180°). Through its 5 Te and 1 Se, Ca2 shares edges with 12 Ca, and corners with 6 Ca (Ca–Se/Te–Ca 180°).", "No moments survive from a start with parallel spins.", "The band gap is direct, at Γ."]}, "run_times": {"relaxation_and_ground_state": ["The learned potential PET-MAD, first guess at the structure, which DFT may not use (8 atoms): 11 s on 4 vCPUs (AMD EPYC).", "r²SCAN+rVV10 single point, 3 runs (8 atoms): from 7 s (32 k-points) to 22 s (144 k-points) on 4 vCPUs (AMD EPYC), summing to 43 s.", "r²SCAN+rVV10 relaxation (8 atoms, 45 k-points, 5 steps): 15 s on 4 vCPUs (AMD EPYC).", "r²SCAN+rVV10 single point with band energies, 2 runs (8 atoms, 45 k-points): 11 s (bands at 18 k-points) and 18 s (bands at 72 k-points) on 4 vCPUs (AMD EPYC).", "r²SCAN+rVV10+SOC single point with band energies, 2 runs (8 atoms, 32 k-points): 10 s (bands at 10 k-points) and 13 s (with a search for the band edges over many further k-points) on 16 vCPUs (AMD EPYC).", "Together these used 13 vCPU-minutes."]}}